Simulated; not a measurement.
{"formula": "Sc4AgIn3", "space_group": "P4/mmm", "property": "plasma frequency and Fermi velocity", "method": {"name": "r²SCAN", "program": "The DFT code and BoltzTraP2 26.3.1", "known_error": "In our tests on 28 metals, its plasma frequencies missed the measured ones by 13% in the median and were mostly too high, most of all in the magnets Fe and FeSn, at 1.7 and 2.6 times the measured."}, "notes": ["BoltzTraP2 interpolated the bands from 5166 irreducible k-points. The sums over the Fermi surface are at 300 K, without spin–orbit coupling. The plasma frequency is Drude's, unscreened. All electrons are taken to have one mean free path λ, which isn't calculated. Correlations that make electrons heavier are left out.", "These are the figures of the magnetic order that is given, and can change much with that order.", "The remaining notes are on the crystal's structure and ground state.", "r²SCAN can give a metal moments that are too large, or that the real one lacks, and can choose the wrong order."], "caution": "The crystal's structure or ground state is in some doubt; see the notes after the results.", "structure": {"cell": {"a": 3.311, "c": 15.878}, "sites": [["Sc", "2g", 0, 0, 0.1119], ["Sc", "2g", 0, 0, 0.3696], ["Ag", "1c", 0.5, 0.5, 0], ["In", "1d", 0.5, 0.5, 0.5], ["In", "2h", 0.5, 0.5, 0.239]], "relaxed_in": "r²SCAN", "starting_structure": "a calculated one from the Alexandria database"}, "values": {"plasma_frequency_eV": 3.27, "rms_fermi_velocity_1e5_m_per_s": 3.8, "resistivity_times_mean_free_path_1e-16_ohm_m2": 19.4, "lowest_plasma_frequency_eV": 3.17, "highest_plasma_frequency_eV": 3.32, "resistivity_times_mean_free_path_along_best_axis_1e-16_ohm_m2": 18.3, "resistivity_times_mean_free_path_along_worst_axis_1e-16_ohm_m2": 20.0}, "ground_state": {"method": "r²SCAN", "program": "dft", "energy_above_hull_meV_per_atom": 19, "magnetic_order": "antiferromagnetic", "kind_of_order_is_decided_in_this_method": false}, "notes_on_the_results": {"notes": ["The plasma frequency is 3.32 eV in the ab plane and 3.17 along c, with a root mean square of 3.27. On their own k-mesh, these sums have 0.62 states per eV and atom at the Fermi level.", "The resistivity times λ is 20.0 × 10⁻¹⁶ Ω m² in the ab plane and 18.3 along c, with a harmonic mean of 19.4.", "The remaining notes are on the crystal's structure and ground state.", "The magnetic order is undecided, since the lowest states are too close to rank with confidence."]}, "run_times": {"this_property": ["r²SCAN single point with band energies, 16 runs (8 atoms, 484 k-points, spin-polarised): from 16 s (bands at 56 k-points) to 2.2 min (bands at 1,033 k-points) on 16 vCPUs, summing to 13 min.", "BoltzTraP2, band interpolation and Boltzmann transport, 5 runs (8 atoms, 16 bands): from 10 s (56 irreducible k-points) to 45 s (1,890 irreducible k-points) on 4 vCPUs (AMD EPYC), summing to 97 s.", "BoltzTraP2, band interpolation and Boltzmann transport (8 atoms, 16 bands, 5,166 irreducible k-points): 2.2 min on 32 vCPUs (AMD EPYC).", "Together these used 4.7 vCPU-hours."]}}